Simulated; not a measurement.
{"formula": "MnIn2GeO6", "space_group": "R3", "property": "Bader charges", "method": {"name": "r²SCAN+U (U = 1.7 eV on Mn), with Bader's analysis of the density", "program": "our DFT code", "known_error": "In our tests on over 100 crystals, our DFT code's and VASP's mean charges of an element differed by 0.01 e in the median, and by about 0.3 e at most, in perchlorates, where our DFT code's match a calculation with all the electrons."}, "notes": ["A Bader charge is not an oxidation state: in a salt it's usually smaller, and in an alloy it also counts how the atoms share the space.", "Our own script averages the atoms' charges, and gives any maximum of the density on a bond between two like atoms of a non-metal or metalloid to those atoms.", "The remaining notes are on the crystal's structure and ground state.", "In our tests on oxides of divalent Mn or Ni, the gap in r²SCAN with a U was mostly too narrow, by up to 1.8 eV.", "r²SCAN+U can choose the wrong magnetic order, or give one to a crystal that really has none."], "structure": {"cell": {"a": 5.315, "c": 14.107}, "sites": [["Mn", "3a", 0, 0, 0], ["In", "3a", 0, 0, 0.2184], ["In", "3a", 0, 0, 0.7261], ["Ge", "3a", 0, 0, 0.5157], ["O", "9b", 0.0096, 0.7248, 0.6057], ["O", "9b", 0.0446, 0.3425, 0.1154]], "relaxed_in": "r²SCAN+U (U = 1.7 eV on Mn)", "starting_structure": "a calculated one from the Alexandria database"}, "values": {"mean_charges_e": {"Mn": 1.53, "In": 1.96, "Ge": 2.49, "O": -1.33}, "mean_basin_volumes_Å3": {"Mn": 10.1, "In": 11.9, "Ge": 6.3, "O": 12.5}}, "ground_state": {"method": "r²SCAN+U", "program": "our DFT code", "energy_above_hull_meV_per_atom": 37, "magnetic_order": "antiferromagnetic"}, "run_times": {"this_property": ["Our DFT code, r²SCAN+U single point with Bader charges (20 atoms, 216 k-points, spin-polarised): 1.7 min on 16 vCPUs (AMD EPYC)."]}}